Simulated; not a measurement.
{"formula": "Ga8As7N", "space_group": "F-43m", "property": "core-level shift in X-ray photoemission", "of": {"line": "Ga 2p", "reference": "gallium, in space group 64"}, "method": {"name": "r²SCAN without spin–orbit coupling, with a core electron lifted to the Fermi level on one atom in a supercell of 64 atoms, and the valence electrons relaxed (ΔSCF). Our own script subtracts the reference crystal's result", "program": "VASP 6.6.1", "known_error": "In our tests on 43 lines of metals it missed the measured shifts by 0.3 eV on average, and Pd's and Pt's in intermetallics were about 0.6 too high."}, "notes": ["The sites of Ga are numbered as the structure lists them, and a value without a site is the mean over its atoms.", "A positive shift is a higher binding energy than the reference's. The initial-state part is from the level's depth in the ground state, and the screening part is positive where the hole is screened less well than in the reference. Satellites, vibrations and surfaces are left out.", "The level's depth is from the crystal's own cell, and the screening part from two runs of the supercell with the same settings, with the hole and without. There the hole's atom is a species of its own, and the others may have softer PAW files.", "The reference was calculated at its measured structure."], "caution": "The crystal's structure or ground state is in some doubt; see the notes after the results.", "values": {"binding_energy_from_the_fermi_level_eV": 1116.77, "binding_energy_shift_eV": 0.37, "initial_state_part_eV": -0.24, "screening_part_eV": 0.62, "binding_energy_from_the_fermi_level_by_site_eV": {"Ga1": 1116.56, "Ga2": 1116.98}, "binding_energy_shift_by_site_eV": {"Ga1": 0.16, "Ga2": 0.58}, "initial_state_part_by_site_eV": {"Ga1": -0.47, "Ga2": -0.02}, "screening_part_by_site_eV": {"Ga1": 0.63, "Ga2": 0.6}, "counted_from": "the Fermi level", "reference_counted_from": "the Fermi level"}, "structure": {"cell": {"a": 11.057}, "sites": [["Ga", "16e", 0.1259, 0.1259, 0.1259], ["Ga", "16e", 0.6107, 0.6107, 0.6107], ["As", "4a", 0, 0, 0], ["As", "24g", 0.501, 0.25, 0.25], ["N", "4b", 0.5, 0.5, 0.5]], "relaxed_in": "r²SCAN", "starting_structure": "an ordered model of a disordered alloy, made by putting other elements into a structure from the Materials Project or the Crystallography Open Database and relaxing it with the learned potential PET-OMat"}, "ground_state": {"method": "r²SCAN", "program": "our DFT code", "energy_above_hull_meV_per_atom": 135, "magnetic_order": "none"}, "notes_on_the_results": {"notes": ["The supercell has few carriers with which to screen the hole at Ga1, and its Fermi level rises by 0.4 eV, so the energy may be too high by up to that much.", "The remaining notes are on the crystal's structure and ground state.", "The ground state's bands, in r²SCAN, touch or overlap only slightly, and that functional can close a real gap."]}, "run_times": {"this_property": ["VASP, r²SCAN ground state with its core levels, 2 runs: 2.0 min (4 atoms, 2,700 k-points) and 3.2 min (16 atoms, 7×7×7 k-mesh) on 16 vCPUs (AMD EPYC).", "VASP, r²SCAN ΔSCF core-level binding energy from a ground state and a core-hole run, 3 runs: from 2.7 min (32 atoms, 36 k-points) to 4.5 min (64 atoms, 3×3×3 k-mesh) on 16 vCPUs (AMD EPYC), summing to 12 min.", "Together these used 4.5 vCPU-hours.", "Its runs, timed or not, include those on its reference."]}}